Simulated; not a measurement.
{"material": "YC₂ on BP(001)", "family": "metallic compounds on III–V and II–VI semiconductors", "design": {"semiconductor": "BP", "face": "(001)", "contact": "YC2"}, "name": "YC₂ on BP(001)", "semiconductor": "BP", "semiconductor_face": "(001)", "contact": "YC2", "contact_structure": "relaxed from COD 1532420", "contact_space_group": "I4/mmm", "spin": "none, so any magnetic order is left out", "terminating_element": null, "segregated_element": null, "method": "Periodic cells of alternating semiconductor and contact, each with two interfaces and its own orientation of the contact, which takes the strain. The learned potential PET-MAD chose each cell's endings and arrangement. Our DFT code then relaxed all but the semiconductor's middle in r²SCAN (PAW, 480 eV). A barrier joins r²SCAN's Fermi level to the bulk's HSE06 band edges through the electrostatic potential in that middle, with spin–orbit coupling in the valence edge. It and the interface energy are means of the cell's two interfaces. The interface energy is against the bulk semiconductor and the strained contact, whose strain energy is the learned potential's, at the chemical potentials given, which are in the middle of any range that is left free, and against the pure element for any added atoms. That with no reservoir has each cell at the potentials that favour it least, of those that the two crystals allow. A relaxation has settled once its forces are under 0.12 eV/Å and the next step promises under 0.03 eV, or once they are under 0.35 eV/Å and two steps have gained under 0.03 eV.", "check_against_measurements": {"summary": "This method failed its comparison with measurements on such contacts. Against 47 published barriers of cleanly laid contacts on III–V crystals, nearly all pure metals and two on an antimony-covered face, it was 0.30 eV off (root mean square), and 0.19 eV too low on average. The difference between two contacts on one crystal was 0.22 eV off, which is worse than the 0.17 eV of predicting none, though the difference between two semiconductors under one metal did beat that. These compounds, the ordered alloys and interface energies are unchecked. So these values are this method's, and aren't known to be a real contact's.", "properties": {}}, "notes": ["every interface is clean and at 0 K; the search lets the outer 3 to 4 Å of each crystal mix, which for a reactive metal can take up most or all of the contact, as that may be only 11 Å thick", "the search is short and can miss the lowest arrangement, and the barriers have no image lowering or band bending", "the k-mesh is shifted to leave out the zone's centre, so states at a band's very edge aren't sampled; a negative barrier means that the Fermi level lies in the band, and its size is rough", "VASP supplied the band edges' small steps from the k-mesh to the true extrema, and the spin–orbit shift"], "caution": "Some of these results are doubtful; see the notes after them.", "electron_barrier_eV": 0.8, "hole_barrier_eV": 1.15, "hse06_band_gap_eV": 1.95, "interface_energy_J_per_m2": -0.04, "interface_energy_with_no_reservoir_J_per_m2": 0.76, "values_are": "means over the cells", "cells_without_a_result": 0, "barrier_standard_error_eV": 0.14, "barrier_standard_error_is": "from the 0.14 eV by which such a contact's cells usually scatter", "chemical_potentials_against_the_elements_eV": {"B": -0.48, "P": -0.48, "Y": -0.67, "C": -0.34}, "cells": [{"contact_face": "(101)", "contact_strains_percent": [-0.4, -2.5], "area_angstrom2": 51.3, "formula": "C32B45P50Y20", "electron_barrier_eV": 0.8, "hole_barrier_eV": 1.15, "interface_energy_J_per_m2": -0.04, "rough_electron_barriers_at_the_semiconductors_upper_and_lower_faces_from_the_field_in_its_middle_eV": [0.92, 0.68], "k_mesh": [4, 4, 1], "largest_force_eV_per_angstrom": 0.063, "relaxation_settled": true, "thickest_mixed_layer_angstrom": 0.0, "contact_atoms": 52, "contact_atoms_over_3.6_angstrom_from_the_semiconductors": 39, "structure_from_the_learned_potential": {"lattice_angstrom": [[3.205, 6.409, 0.0], [-6.409, 3.205, 0.0], [1.072, 3.114, 37.489]], "species": ["Y", "Y", "Y", "Y", "C", "C", "C", "C", "C", "C", "C", "C", "Y", "Y", "Y", "Y", "P", "P", "P", "P", "P", "B", "B", "B", "B", "B", "P", "P", "P", "P", "P", "B", "B", "B", "B", "B", "P", "P", "P", "P", "P", "B", "B", "B", "B", "B", "P", "P", "P", "P", "P", "B", "B", "B", "B", "B", "P", "P", "P", "P", "P", "B", "B", "B", "B", "B", "P", "P", "P", "P", "P", "B", "B", "B", "B", "B", "P", "P", "P", "P", "P", "B", "B", "B", "B", "B", "P", "P", "P", "P", "P", "B", "B", "B", "B", "B", "P", "P", "P", "P", "P", "B", "B", "B", "B", "B", "P", "P", "P", "P", "P", "Y", "Y", "Y", "Y", "C", "C", "C", "C", "C", "C", "C", "C", "Y", "Y", "Y", "Y", "C", "C", "C", "C", "C", "C", "C", "C", "Y", "Y", "Y", "Y", "C", "C", "C", "C", "C", "C", "C", "C"], "cartesian_positions_angstrom": [[-2.125, 2.057, -15.486], [1.076, 4.476, -15.482], [-2.106, 6.091, -15.458], [-5.305, 3.709, -15.446], [-1.229, 3.911, -14.304], [2.023, 6.312, -14.246], [-1.198, 8.006, -14.241], [-4.349, 5.596, -14.228], [-0.72, 4.9, -13.591], [-0.681, 0.894, -13.558], [-3.856, 6.573, -13.499], [-3.906, 2.552, -13.492], [0.195, 2.789, -12.566], [0.135, 6.725, -12.53], [-2.934, 4.417, -12.387], [-2.956, 8.416, -12.32], [-1.656, 6.419, -10.374], [-1.596, 2.748, -10.225], [-4.802, 3.648, -10.186], [1.633, 6.817, -10.161], [-4.792, 5.98, -10.137], [-0.04, 6.453, -9.139], [-3.166, 6.373, -9.1], [-3.196, 3.21, -9.076], [-0.008, 3.105, -9.052], [0.011, 0.093, -9.034], [0.008, 4.801, -8.032], [-3.215, 8.02, -7.999], [-0.064, 8.015, -7.94], [-3.129, 4.801, -7.921], [-0.001, 1.606, -7.827], [1.597, 4.811, -6.854], [-1.635, 8.015, -6.806], [-1.558, 4.804, -6.805], [-1.641, 1.605, -6.782], [-4.767, 4.804, -6.782], [-4.807, 3.2, -5.659], [1.618, 3.217, -5.678], [1.584, 6.4, -5.677], [-1.599, 3.208, -5.66], [-1.598, 6.409, -5.673], [-0.004, 6.408, -4.532], [-3.204, 3.206, -4.528], [-3.199, 6.412, -4.535], [-0.008, 0.001, -4.537], [0.009, 3.203, -4.536], [-3.205, 1.602, -3.399], [-3.205, 4.807, -3.399], [-3.205, 8.012, -3.399], [0.0, 1.602, -3.399], [0.0, 4.807, -3.399], [1.602, 4.807, -2.266], [-1.602, 1.602, -2.266], [-1.602, 4.807, -2.266], [-1.602, 8.012, -2.266], [-4.807, 4.807, -2.266], [1.602, 6.409, -1.133], [-1.602, 3.205, -1.133], [-1.602, 6.409, -1.133], [-4.807, 3.205, -1.133], [1.602, 3.205, -1.133], [-3.205, 6.409, 0.0], [0.0, 0.0, 0.0], [0.0, 3.205, 0.0], [0.0, 6.409, 0.0], [-3.205, 3.205, 0.0], [-3.205, 8.012, 1.133], [0.0, 1.602, 1.133], [0.0, 4.807, 1.133], [-3.205, 1.602, 1.133], [-3.205, 4.807, 1.133], [-1.602, 4.807, 2.266], [-1.602, 8.012, 2.266], [-4.807, 4.807, 2.266], [1.602, 4.807, 2.266], [-1.602, 1.602, 2.266], [-1.602, 6.409, 3.399], [-4.807, 3.205, 3.399], [1.602, 3.205, 3.399], [1.602, 6.409, 3.399], [-1.602, 3.205, 3.399], [-0.001, 3.204, 4.531], [-0.0, 6.417, 4.535], [-3.204, 3.21, 4.532], [-3.204, 6.405, 4.535], [-0.001, -0.009, 4.536], [-0.008, 4.81, 5.661], [-3.214, 1.618, 5.672], [-3.204, 4.806, 5.675], [-3.195, 7.997, 5.678], [0.005, 1.596, 5.663], [1.593, 4.775, 6.779], [-1.604, 1.633, 6.781], [-4.806, 4.765, 6.808], [-1.602, 4.846, 6.814], [-1.597, 8.014, 6.845], [1.592, 6.407, 7.844], [-4.812, 6.349, 7.915], [-1.6, 3.259, 7.925], [-1.594, 6.433, 8.016], [-4.808, 3.184, 8.02], [3.107, 6.405, 9.04], [0.0, 3.19, 9.056], [0.09, 6.405, 9.074], [-3.251, 6.396, 9.099], [-3.151, 3.239, 9.131], [-3.629, 8.031, 10.183], [-0.375, 1.585, 10.203], [0.377, 4.77, 10.214], [-2.773, 1.59, 10.238], [-3.211, 4.842, 10.293], [-1.677, 3.863, 12.452], [-1.706, 7.809, 12.473], [-4.928, 5.403, 12.483], [1.502, 6.26, 12.521], [-4.004, 3.26, 13.521], [-0.802, 5.697, 13.547], [-4.009, 7.261, 13.568], [-0.798, 1.692, 13.618], [-3.509, 4.238, 14.252], [-3.504, 8.254, 14.266], [-0.308, 6.668, 14.29], [-0.3, 2.681, 14.311], [-2.585, 6.108, 15.475], [-2.595, 2.122, 15.484], [-5.78, 3.711, 15.489], [0.629, 4.548, 15.495], [-4.843, 5.601, 16.816], [1.57, 6.409, 16.82], [-1.65, 3.994, 16.814], [-1.654, 7.994, 16.818], [-4.355, 6.586, 17.482], [-1.142, 0.984, 17.483], [-1.151, 4.975, 17.477], [-4.363, 2.57, 17.48], [-3.413, 8.471, 18.763], [-0.211, 2.858, 18.755], [-0.213, 6.852, 18.75], [-3.415, 4.454, 18.755], [-5.671, 3.957, 20.04], [0.724, 4.732, 20.028], [-2.483, 2.319, 20.018], [-2.471, 6.343, 20.033], [-5.177, 4.94, 20.705], [1.228, 5.712, 20.691], [-1.993, 3.301, 20.688], [-1.988, 7.335, 20.695]]}, "structure_relaxed_in_r2scan": {"lattice_angstrom": [[3.205, 6.409, 0.0], [-6.409, 3.205, 0.0], [1.048, 3.097, 37.538]], "species": ["Y", "Y", "Y", "Y", "C", "C", "C", "C", "C", "C", "C", "C", "Y", "Y", "Y", "Y", "P", "P", "P", "P", "P", "B", "B", "B", "B", "B", "P", "P", "P", "P", "P", "B", "B", "B", "B", "B", "P", "P", "P", "P", "P", "B", "B", "B", "B", "B", "P", "P", "P", "P", "P", "B", "B", "B", "B", "B", "P", "P", "P", "P", "P", "B", "B", "B", "B", "B", "P", "P", "P", "P", "P", "B", "B", "B", "B", "B", "P", "P", "P", "P", "P", "B", "B", "B", "B", "B", "P", "P", "P", "P", "P", "B", "B", "B", "B", "B", "P", "P", "P", "P", "P", "B", "B", "B", "B", "B", "P", "P", "P", "P", "P", "Y", "Y", "Y", "Y", "C", "C", "C", "C", "C", "C", "C", "C", "Y", "Y", "Y", "Y", "C", "C", "C", "C", "C", "C", "C", "C", "Y", "Y", "Y", "Y", "C", "C", "C", "C", "C", "C", "C", "C"], "cartesian_positions_angstrom": [[-2.103, 2.091, -15.509], [1.085, 4.487, -15.482], [-2.095, 6.09, -15.468], [-5.292, 3.733, -15.463], [-1.222, 3.937, -14.264], [2.026, 6.327, -14.25], [-1.192, 8.022, -14.254], [-4.334, 5.59, -14.232], [-0.716, 4.963, -13.601], [-0.67, 0.917, -13.585], [-3.849, 6.588, -13.524], [-3.927, 2.553, -13.482], [0.196, 2.813, -12.55], [0.164, 6.761, -12.497], [-2.94, 4.426, -12.367], [-2.994, 8.407, -12.305], [-1.655, 6.404, -10.341], [-1.609, 2.769, -10.197], [-4.798, 3.63, -10.161], [1.633, 6.79, -10.145], [-4.788, 5.993, -10.129], [-0.045, 6.444, -9.138], [-3.171, 6.376, -9.091], [-3.198, 3.206, -9.071], [-0.006, 3.102, -9.052], [0.01, 0.085, -9.031], [0.007, 4.796, -8.017], [-3.218, 8.018, -7.984], [-0.06, 8.01, -7.935], [-3.138, 4.797, -7.917], [-0.003, 1.602, -7.827], [1.595, 4.809, -6.844], [-1.634, 8.015, -6.805], [-1.563, 4.801, -6.805], [-1.64, 1.602, -6.78], [-4.772, 4.802, -6.779], [-4.808, 3.2, -5.658], [1.615, 3.213, -5.675], [1.584, 6.4, -5.673], [-1.6, 3.206, -5.659], [-1.599, 6.408, -5.673], [-0.005, 6.408, -4.532], [-3.205, 3.205, -4.529], [-3.2, 6.411, -4.536], [-0.008, -0.001, -4.536], [0.007, 3.203, -4.536], [-3.205, 1.602, -3.399], [-3.205, 4.807, -3.399], [-3.205, 8.012, -3.399], [0.0, 1.602, -3.399], [0.0, 4.807, -3.399], [1.602, 4.807, -2.266], [-1.602, 1.602, -2.266], [-1.602, 4.807, -2.266], [-1.602, 8.012, -2.266], [-4.807, 4.807, -2.266], [1.602, 6.409, -1.133], [-1.602, 3.205, -1.133], [-1.602, 6.409, -1.133], [-4.807, 3.205, -1.133], [1.602, 3.205, -1.133], [-3.205, 6.409, 0.0], [0.0, 0.0, 0.0], [0.0, 3.205, 0.0], [0.0, 6.409, 0.0], [-3.205, 3.205, 0.0], [-3.205, 8.012, 1.133], [0.0, 1.602, 1.133], [0.0, 4.807, 1.133], [-3.205, 1.602, 1.133], [-3.205, 4.807, 1.133], [-1.602, 4.807, 2.266], [-1.602, 8.012, 2.266], [-4.807, 4.807, 2.266], [1.602, 4.807, 2.266], [-1.602, 1.602, 2.266], [-1.602, 6.409, 3.399], [-4.807, 3.205, 3.399], [1.602, 3.205, 3.399], [1.602, 6.409, 3.399], [-1.602, 3.205, 3.399], [-0.001, 3.206, 4.53], [-0.001, 6.417, 4.534], [-3.205, 3.211, 4.532], [-3.205, 6.406, 4.532], [-0.001, -0.005, 4.534], [-0.008, 4.812, 5.659], [-3.214, 1.619, 5.668], [-3.206, 4.81, 5.672], [-3.2, 8.0, 5.671], [0.002, 1.6, 5.66], [1.593, 4.782, 6.779], [-1.603, 1.633, 6.778], [-4.81, 4.778, 6.805], [-1.604, 4.841, 6.809], [-1.604, 8.015, 6.828], [1.594, 6.414, 7.848], [-4.814, 6.365, 7.918], [-1.607, 3.251, 7.922], [-1.597, 6.434, 7.991], [-4.818, 3.191, 7.99], [3.116, 6.414, 9.046], [-0.007, 3.203, 9.061], [0.076, 6.408, 9.063], [-3.243, 6.4, 9.101], [-3.175, 3.23, 9.112], [-3.549, 8.038, 10.172], [-0.318, 1.603, 10.193], [0.304, 4.791, 10.193], [-2.872, 1.594, 10.212], [-3.202, 4.826, 10.26], [-1.631, 3.882, 12.4], [-1.697, 7.812, 12.436], [-4.908, 5.388, 12.455], [1.551, 6.248, 12.451], [-3.998, 3.221, 13.548], [-0.751, 5.7, 13.543], [-4.022, 7.249, 13.568], [-0.777, 1.671, 13.614], [-3.463, 4.241, 14.186], [-3.512, 8.252, 14.243], [-0.242, 6.669, 14.263], [-0.293, 2.667, 14.298], [-2.568, 6.11, 15.442], [-2.574, 2.137, 15.464], [-5.759, 3.688, 15.463], [0.647, 4.535, 15.477], [-4.818, 5.59, 16.799], [1.589, 6.405, 16.823], [-1.629, 4.01, 16.804], [-1.633, 7.984, 16.808], [-4.346, 6.574, 17.484], [-1.138, 0.977, 17.5], [-1.14, 4.98, 17.493], [-4.357, 2.56, 17.485], [-3.412, 8.455, 18.782], [-0.2, 2.863, 18.767], [-0.204, 6.851, 18.773], [-3.402, 4.452, 18.766], [-5.67, 3.952, 20.05], [0.728, 4.73, 20.039], [-2.47, 2.32, 20.037], [-2.469, 6.334, 20.04], [-5.188, 4.928, 20.735], [1.217, 5.704, 20.731], [-1.995, 3.307, 20.717], [-1.999, 7.319, 20.731]]}}], "notes_on_the_results": {"notes": ["in cell 1 the two interfaces together are rich in the semiconductor's anions, as the search could choose among a face's endings and add atoms; a real contact with fewer to draw on could have another barrier", "a negative interface energy may mean that the two crystals gain by reacting, or may come from where a free chemical potential was put in its range. The barrier is that of the arrangements found, and another search could give a different one", "the search could add or remove atoms at the chemical potentials given, as if from a reservoir, and the interface energy includes what that gained; had the two crystals been their only source, with pure elements left over, the same cells would give 0.76 J/m², or less if those elements reacted in turn"]}, "run_times": ["structure search with the learned potential PET-MAD, 3 runs (147 to 195 atoms): 517 to 598 s each on 16 vCPUs (Intel Xeon).", "r²SCAN relaxation in our DFT code (147 atoms): 152 s on 16 vCPUs (AMD EPYC).", "r²SCAN single point in our DFT code (147 atoms): 234 s on 16 vCPUs (AMD EPYC)."]}